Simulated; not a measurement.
{"formula": "Na2Cd(SO4)2·4H2O", "space_group": "P2_1/c", "property": "effective masses", "method": {"name": "r²SCAN without spin–orbit coupling or phonons, as the bare bands' conductivity masses, averaged over each edge's carriers at 300 K", "program": "The DFT code and BoltzTraP2 26.3.1", "known_error": "We have no test on bands as narrow as its holes', whose masses depend strongly on the functional, and whose real carriers often hop as small polarons, while in our tests the electrons' masses of 12 semiconductors were 8% off HSE06's."}, "notes": ["A carrier's mass is the harmonic mean over directions.", "The distance to the next band is the least at one k-point, among the states within 0.1 eV of the edge.", "Values are capped at 50 mₑ. A heavier mass is only rough, and the interpolation's noise can make it far too light.", "Coordinates of k are in the reciprocal axes of the conventional cell.", "The remaining notes are on the crystal's structure and ground state.", "The gap in r²SCAN is typically 20 to 30% too narrow, by our tests."], "structure": {"cell": {"a": 5.519, "b": 8.395, "c": 11.275, "beta": 98.44}, "sites": [["Na", "4e", 0.1207, 0.0754, 0.3667], ["Cd", "2a", 0, 0, 0], ["H", "4e", 0.22, 0.6488, 0.332], ["H", "4e", 0.2412, 0.0367, 0.806], ["H", "4e", 0.2515, 0.7133, 0.0148], ["H", "4e", 0.3421, 0.7105, 0.6381], ["S", "4e", 0.3834, 0.2091, 0.6374], ["O", "4e", 0.127, 0.549, 0.3204], ["O", "4e", 0.193, 0.7301, 0.5811], ["O", "4e", 0.2109, 0.092, 0.5766], ["O", "4e", 0.3442, 0.1319, 0.0808], ["O", "4e", 0.3558, 0.2193, 0.7672], ["O", "4e", 0.3578, 0.6623, 0.8699]], "relaxed_in": "r²SCAN", "starting_structure": "a measured one from the Crystallography Open Database"}, "values": {"electron_mass_mₑ": 0.58, "electron_masses_by_direction_mₑ": {"at 11° from c": 0.56, "along b": 0.58, "at 11° from the normal to the bc plane": 0.61}, "electron_density_of_states_mass_mₑ": 0.58, "effective_density_of_conduction_states_at_300_K_per_cm3": 1.1e+19, "conduction_bottom_at": "Γ", "distance_to_the_next_conduction_band_eV": 0.93, "hole_mass_mₑ": 17, "hole_masses_by_direction_mₑ": {"along b": 8.1, "along a": 30, "normal to the ab plane": "over 50"}, "hole_density_of_states_mass_mₑ": 18, "effective_density_of_valence_states_at_300_K_per_cm3": 1.9e+21, "valence_top_at": "zone-boundary point k = (0.5, 0.5, −0.5)", "distance_to_the_next_valence_band_eV": 0.0}, "ground_state": {"method": "r²SCAN", "program": "dft", "energy_above_hull_meV_per_atom": 1, "magnetic_order": "none"}, "notes_on_the_results": {"notes": ["Holes, whose edge lies at the zone-boundary point k = (0.5, 0.5, −0.5): 8.13 mₑ along b, 30.5 along a and 61 normal to the ab plane, with a harmonic mean of 17.4. Their density-of-states mass, with all bands and valleys, is 18.0 mₑ. Two bands meet at the edge, to within 5 meV."]}, "run_times": {"this_property": ["r²SCAN single point with band energies, 5 runs (50 atoms, 16 k-points): from 19 s (bands at 38 k-points) to 93 s (bands at 320 k-points) on 16 vCPUs (AMD EPYC), summing to 3.9 min.", "r²SCAN single point with band energies (50 atoms, 16 k-points, bands at 1 k-point): 14 s on 4 vCPUs (AMD EPYC).", "BoltzTraP2, band interpolation and Boltzmann transport (50 atoms, 14 bands, 349 irreducible k-points): 5 s on 4 vCPUs (AMD EPYC).", "Together these used 63 vCPU-minutes."]}}